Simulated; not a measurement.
{"formula": "K3Th2PuSe6", "space_group": "C2/m", "property": "magnetic ground state among collinear orders", "method": {"name": "r²SCAN+rVV10", "program": "dft", "known_error": "On compounds of Ce, Yb and the actinides in our tests, it told rightly whether a magnet has a net moment or is an antiferromagnet in 29 of 41, and gave moments to 30 of 43 that have no magnetic order."}, "notes": ["The moments are spins alone, and a site's is that within a sphere whose radius is about 0.4 of its atom's shortest bond.", "The values with spin–orbit coupling rest on a further run, with no atom moved and the spins started along c. All the others leave it out. A small change in an actinide's spin doesn't show that the coupling matters little.", "A partly filled 5f shell has several states in r²SCAN, and a calculation can end in one that is up to 0.1 eV per atom above the lowest, with another gap and another ranking of the magnetic orders. In our tests, r²SCAN's volumes for metals with moments on plutonium ran from 6% too small to 10% too large.", "The moments on plutonium are the spins alone, without the orbital moment, which opposes the spin and is usually as large or larger. The real moments on plutonium, and their order, may be quite different, and in many such metals they vanish. With five 5f electrons plutonium's real moment is about 1 μB at most, and with six it is zero, so a larger spin here doesn't mean a larger real moment.", "DFT can miss strong correlation in the 5f bands of plutonium, so the real states at the Fermi level may be quite different.", "r²SCAN+rVV10 can give a metal moments that are too large, or that the real one lacks, and can choose the wrong order."], "caution": "Some of these results are doubtful; see the notes after them.", "values": {"magnetic_order": "antiferromagnetic", "kind_of_order_is_decided_in_this_method": true, "net_moment_μB_per_formula_unit": 0.0, "site_moments_μB": {"Th": [0.17, -0.17], "Pu": [5.26, -5.26]}, "with_spin_orbit": {"sizes_of_spin_moments_μB": {"Th": 0.17, "Pu": 5.05}}, "without_it_on_the_same_k_points": {"sizes_of_spin_moments_μB": {"Th": 0.17, "Pu": 5.26}}, "list_of_orders": [{"order": "the ground state's order (spins opposed in none of the Pu–Pu pairs at 7.40 Å and all at 8.00 Å)", "energy_meV_per_magnetic_atom": -9.8}, {"order": "parallel spins", "energy_meV_per_magnetic_atom": 0}, {"order": "spins opposed in 2/3 of the Pu–Pu pairs at 7.40 Å and none at 8.00 Å", "energy_meV_per_magnetic_atom": 2.2}, {"order": "spins opposed in 2/3 of the Pu–Pu pairs at 7.40 Å and all at 8.00 Å", "energy_meV_per_magnetic_atom": 6.1}]}, "structure": {"cell": {"a": 7.399, "b": 12.813, "c": 8.004, "beta": 107.92}, "sites": [["K", "2a", 0, 0, 0], ["K", "4g", 0, 0.335, 0], ["Th", "4h", 0, 0.1668, 0.5], ["Pu", "2d", 0, 0.5, 0.5], ["Se", "4i", 0.2339, 0, 0.7169], ["Se", "8j", 0.2417, 0.3307, 0.7173]], "relaxed_in": "r²SCAN+rVV10", "starting_structure": "a calculated one from the Alexandria database"}, "ground_state": {"method": "r²SCAN+rVV10", "program": "dft", "energy_above_hull_meV_per_atom": 36}, "notes_on_the_results": {"notes": ["By their coarse meshes of k-points, the list's energies can be several meV off.", "Spins are parallel out to 7.40 Å, and opposed in all of the Pu–Pu pairs at 8.00 Å and in all at 9.08 Å. The spins form alternating (001) layers, 7.6 Å apart. With its spins parallel, the net moment is 6.66 μB per formula unit, which counts the spin outside the spheres too.", "This is the lowest state found from six collinear starts. The list's distances and energies, per Pu, are from rougher runs with fewer k-points, on the structure relaxed from parallel spins. With the full k-points, and relaxed only where that promised a gain, this state lies 14.0 meV per Pu below parallel spins. Relaxing this order promised next to no gain, so its structure is the one to which the parallel start relaxed. The list leaves out further states, from +43 up.", "Spin–orbit coupling takes the ground state's density of states at the Fermi level from 0.28 to 0.38 per eV per atom."]}}